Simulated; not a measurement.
{"formula": "Ru2TiSi", "space_group": "Fm-3m", "property": "lattice thermal conductivity", "of": {"temperature_K": 600}, "method": {"name": "the phonons' Boltzmann equation with three-phonon, four-phonon and isotope scattering, and wave-like tunnelling between branches, on forces from r²SCAN", "program": "The DFT code, phono3py 4.13 and FourPhonon 1.3, with our own scripts for the force constants", "known_error": "In our test of r²SCAN near 300 K on 44 crystals that are bonded in three dimensions, it lay typically 13% above single crystals' measured values and 50% above polycrystals', and one in ten was off by a factor of 2."}, "notes": ["The crystal is taken as perfectly ordered, and any mixing of its elements on one kind of site, as in a solid solution, would usually lower the conductivity, and greatly if their masses differ widely.", "The conductivity is a mean over directions, for the perfect lattice as it is at 0 K, whether or not that survives to this temperature.", "The force constants were fitted to the forces in 72 randomly displaced supercells, without the long-range forces of Born charges, for which the crystal's gap in r²SCAN is too narrow.", "The strongest bonds set the cubic forces' share, which says little of a loosely held atom.", "The carriers' medians are weighted by the heat that each mode carries, and that of the free path needn't be the product of the other two. These medians follow whichever modes still carry the heat, so more scattering can raise them.", "Branches are counted from the lowest at each wavevector.", "The phonons' mesh has 3,375 wavevectors, and a listed mode's share of the heat is that of all its equivalent wavevectors together. The modes nearest Γ also stand for the longer waves that the mesh misses, so their shares, and those of the lowest frequencies, depend on the mesh.", "Tunnelling between branches is in the conductivity, and is left out of the shares of the heat and of the medians.", "The grains' walls are taken to scatter every phonon.", "Wavevectors q are in the reciprocal axes of the conventional cell.", "The remaining notes are on the crystal's structure and ground state.", "In an intermetallic compound, boride, carbide or silicide of a transition metal, the gap in r²SCAN can be too wide as well as too narrow."], "structure": {"cell": {"a": 5.96}, "sites": [["Ru", "8c", 0.25, 0.25, 0.25], ["Ti", "4a", 0, 0, 0], ["Si", "4b", 0.5, 0.5, 0.5]], "relaxed_in": "r²SCAN", "starting_structure": "a calculated one from the Materials Cloud three-dimensional crystals database, as copied in the data set Massive Atomic Diversity"}, "values": {"conductivity_W_per_m_K": 17, "isotopically_pure_conductivity_W_per_m_K": 19, "conductivity_in_100_nm_grains_W_per_m_K": 14, "frequency_below_which_heat_is_carried_in_100_nm_grains_cm-1": {"50%": 176, "90%": 281}, "percent_of_heat_by_the_lowest_three_branches_in_100_nm_grains": 65, "lattice_thermal_diffusivity_mm2_per_s": 5.6, "isochoric_heat_capacity_MJ_per_m3_K": 3.03, "heat_carriers": {"median_free_path_nm": 14, "median_speed_km_per_s": 3.1, "median_lifetime_ps": 5.5, "percent_of_heat_capacity_that_carries_half_the_heat": 7.0}, "frequency_below_which_heat_is_carried_cm-1": {"50%": 164, "90%": 271}, "percent_of_heat_by_frequency_cm-1": {"0 to 50": 9, "50 to 100": 13, "100 to 150": 20, "150 to 200": 27, "200 to 250": 16, "250 to 300": 9, "300 to 350": 3, "over 350": 3}, "percent_of_heat_by_branch": {"1": 16, "2": 20, "3": 34, "4": 7, "5": 3, "6": 4, "7 to 12": 15}, "modes_that_carry_the_most_heat": [{"branch": 3, "at": "q = (1/15, 1/15, 1/15)", "equivalent_wavevectors": 8, "frequency_cm-1": 45, "speed_km_per_s": 6.9, "lifetime_ps": 28, "percent_of_heat": 2.6}, {"branch": 1, "at": "q = (1/15, 1/15, 1/15)", "equivalent_wavevectors": 8, "frequency_cm-1": 27, "speed_km_per_s": 4.2, "lifetime_ps": 56, "percent_of_heat": 2.0}, {"branch": 2, "at": "q = (1/15, 1/15, 1/15)", "equivalent_wavevectors": 8, "frequency_cm-1": 27, "speed_km_per_s": 4.2, "lifetime_ps": 56, "percent_of_heat": 2.0}, {"branch": 3, "at": "q = (1/5, 1/15, 1/15)", "equivalent_wavevectors": 24, "frequency_cm-1": 86, "speed_km_per_s": 6.7, "lifetime_ps": 8.0, "percent_of_heat": 1.6}, {"branch": 3, "at": "q = (1/3, 1/5, 1/15)", "equivalent_wavevectors": 48, "frequency_cm-1": 146, "speed_km_per_s": 5.7, "lifetime_ps": 5.9, "percent_of_heat": 1.4}, {"branch": 3, "at": "q = (7/15, 1/5, 1/15)", "equivalent_wavevectors": 48, "frequency_cm-1": 182, "speed_km_per_s": 4.7, "lifetime_ps": 8.2, "percent_of_heat": 1.4}, {"branch": 3, "at": "q = (2/5, 4/15, 2/15)", "equivalent_wavevectors": 48, "frequency_cm-1": 176, "speed_km_per_s": 4.7, "lifetime_ps": 8.2, "percent_of_heat": 1.4}, {"branch": 3, "at": "q = (2/15, 0, 0)", "equivalent_wavevectors": 6, "frequency_cm-1": 53, "speed_km_per_s": 7.0, "lifetime_ps": 20, "percent_of_heat": 1.3}], "heat_capacity_weighted_anharmonic_linewidth_percent_of_frequency": 0.74, "cubic_forces_at_classical_thermal_displacements_percent_of_harmonic": 14, "four_phonon_percent_of_heat_carrying_phonons_scattering": 11, "tunnelling_percent_of_conductivity": 1}, "ground_state": {"method": "r²SCAN", "program": "dft", "energy_above_hull_meV_per_atom": 0, "magnetic_order": "none"}, "notes_on_the_results": {"notes": ["The conductivity would be 15% higher without four-phonon scattering, and 2% lower in the relaxation-time approximation.", "Our own correction for the longest sound waves, which phono3py's mesh samples poorly, gives 5% of the conductivity.", "By the fitted force constants, the lowest optical mode at Γ is 263 cm⁻¹, with 100% of its kinetic energy on Ru; and the lowest mode of the waves that double the cell, at X, is 158 cm⁻¹, moving the atoms mostly across the wavevector, with 100% of its kinetic energy on Ru.", "A separate calculation of its harmonic spectrum, by frozen waves, found no imaginary mode at its own wavevectors."]}, "run_times": {"this_property": ["Drawing of randomly displaced supercells: 1 s on 4 vCPUs (AMD EPYC).", "r²SCAN single point (32 atoms, 48 k-points): 3 s on one H100 GPU.", "r²SCAN single point, 73 runs: from 16 s (16 atoms, 72 k-points) to 5.7 min (32 atoms, 48 k-points) on 4 vCPUs, summing to 74 min.", "r²SCAN single point, 2 runs: 13 s (20 atoms, 72 k-points) and 17 s (24 atoms, 4×4×4 k-mesh) on 16 vCPUs (Intel Xeon 6975P-C).", "phono3py and FourPhonon, phonon Boltzmann transport with three-phonon scattering and randomly sampled four-phonon processes, after a fit of force constants to given forces (4 atoms, 3,375 three-phonon q-points): 2.2 min on 16 vCPUs (AMD EPYC).", "Together these used 5.7 vCPU-hours and 3 s of an H100."]}}